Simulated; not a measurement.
{"formula": "Ag2SeO3", "space_group": "P2_1/c", "property": "Bader charges", "method": {"name": "r²SCAN, with Bader's analysis of the density", "program": "our DFT code", "known_error": "In our tests on over 100 crystals, our DFT code's and VASP's mean charges of an element differed by 0.01 e in the median, and by about 0.3 e at most, in perchlorates, where our DFT code's match a calculation with all the electrons."}, "notes": ["A Bader charge is not an oxidation state: in a salt it's usually smaller, and in an alloy it also counts how the atoms share the space.", "Our own script averages the atoms' charges, and gives any maximum of the density on a bond between two like atoms of a non-metal or metalloid to those atoms.", "The remaining notes are on the crystal's structure and ground state.", "r²SCAN puts Cu's and Ag's filled d levels too high, so such a compound's gap is typically 0.8 to 1.5 eV too narrow, and can close."], "values": {"mean_charges_e": {"Ag": 0.67, "Se": 2.0, "O": -1.11}, "mean_basin_volumes_Å3": {"Ag": 18.2, "Se": 14.0, "O": 12.3}}, "structure": {"cell": {"a": 4.821, "b": 10.358, "c": 6.986, "beta": 89.7}, "sites": [["Ag", "4e", 0.2293, 0.0848, 0.1271], ["Ag", "4e", 0.2217, 0.7492, 0.0965], ["Se", "4e", 0.2515, 0.0924, 0.6578], ["O", "4e", 0.1034, 0.6064, 0.8557], ["O", "4e", 0.2739, 0.5347, 0.313], ["O", "4e", 0.3124, 0.2186, 0.812]], "relaxed_in": "r²SCAN", "starting_structure": "a calculated one from the Materials Project"}, "ground_state": {"method": "r²SCAN", "program": "our DFT code", "energy_above_hull_meV_per_atom": 0, "magnetic_order": "none"}, "run_times": {"this_property": ["Our DFT code, r²SCAN single point with Bader charges (24 atoms, 120 k-points): 20 s on 16 vCPUs (AMD EPYC)."]}}